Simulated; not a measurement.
{"film": "amorphous Si₂N₂O", "guest": "Y", "charge": "+1", "method": "Plane-wave PAW DFT in our DFT code, at Γ, in fixed periodic cells with one added atom of the guest. Many starts were proposed by a learned potential, and r²SCAN found every structure here, with a cutoff of 330 eV, coarse grids and a held total spin. Energies are single points at those structures, with a free spin and the program's search for lower electronic states, in r²SCAN, r²SCAN+rVV10 and PBEsol at 570 eV, and in HSE06 and DD-PBE0 at 510 eV. (The cutoffs are smooth, and the program's warnings quote their upper ends, 10% higher.) Another method may prefer another site, spin or path than r²SCAN's. DD-PBE0 is PBE0 with 1/ε∞ of exact exchange, here 0.3. A full shell with a wide gap was tested for a magnetic state only in r²SCAN. There is no spin–orbit coupling, and no thermal or zero-point term. A cell's highest filled and lowest empty Kohn–Sham levels are given where they lie at the guest, shifted for its images, which can put them outside the gap.", "cells": "The film is modelled by 6 periodic cells, with no surface, which were chosen from 32 for a low energy, a wide gap and few dangling bonds. First the learned potential PET-MAD-S 1.6 quenched 1 from the melt at a median rate of about 60 K/ps, with springs to keep hot anions from pairing; learned NEP potentials quenched 5 from the melt at a median rate of about 4 K/ps and a chosen density, with springs against gas molecules, and the learned PET-MAD-S 1.6 annealed those. r²SCAN, in an earlier build of our DFT code, then aged each by keeping whichever of over 100 local disturbances lowered it, and r²SCAN+rVV10 relaxed it to zero stress. This record uses 3 of them.", "check_against_measurements": "This film and charge haven't been checked. In the method's main check, which it missed, singly charged ions' barriers in SiO₂ and As₂Se₃ were about a quarter too low. Six looser comparisons were from 56% too low to 31% too high, and four disputed or doubtful measurements were missed by factors of 2 to 9.", "known_errors": "Cells' barriers scatter by a median 21% of their mean. A missed chain leaves a barrier too high, and a missed site too low. Searched twice as hard from another seed, 11 barriers under 2.8 eV moved by a mean of 7% (37% at worst). Higher ones are usually too high: 11 moved by a mean of 12% (39% at worst), mostly downwards. The RPA, at r²SCAN's structures, differed from 113 full shells' barriers by a mean of 4%, and VASP's r²SCAN from 14 barriers by 1%. In cells four times as large, 9 barriers at charge +1 moved by a mean of 1.4%, and 3 other saddles weren't found again. Real films have rarer and deeper traps, and other defects, than a few small cells do.", "film_alone": {"atoms_in_a_cell": {"N": 44, "O": 22, "Si": 44}, "density_g_per_cm3": 2.84, "r²SCAN_permittivity_at_Γ_as_a_median_of_three_cells": {"static": 6.3, "optical": 3.3}, "gap_at_Γ_eV": {"r²SCAN": 3.74, "r²SCAN+rVV10": 3.68, "PBEsol": 3.19, "HSE06": 4.68, "DD-PBE0": 5.89}, "flaws_summed_over_these_cells": {"O with 3 bonds": 1, "Si with 5 bonds": 1, "N with 4 bonds": 1, "N with 2 bonds": 1}}, "definitions": "A cell's barrier is the highest top on the lowest chain of hops found that takes the guest from its lowest site to a site at least 10 Å away, and counts from the lowest site. The search, in r²SCAN, pulled the guest from the low sites in many directions, ran elastic bands between some of them, converged the saddles that mattered, and relaxed to both sides of each. The other methods were run only at the first site and r²SCAN's one or two highest tops, so they can miss their own highest. It's that atom's own barrier, with no field and no other defect. The charge is the whole cell's, and the barrier has no correction for its images. The film's strain energy is that of its atoms as they stand, with the guest taken away, over the untouched film. Its lasting change compares the last site with the first, each emptied and relaxed. Two of the film's atoms count as bonded up to 0.33 Å over their covalent radii's sum, unless both are Si, Ge, B or P and they share two or more N, O or C neighbours. A bond is listed as broken or made only if their distance also changes by over 0.5 Å, and a metal's contacts with metals, Si or Ge aren't listed.", "this_charge's_mean_energy_over_the_stablest_at_mid-gap_eV": {"r²SCAN": 0.0, "HSE06": 0.0}, "methods_spread_percent_of_r²SCAN's": 6, "methods_agree_on_the_cells'_order": true, "by_cell": {"cell 1": {"search": "14 paths that a learned potential proposed, 300 pulls (23 of them drawing together atoms of the film that had lost a bond) and 53 bands met 107 sites and 45 converged saddles, in 14,563 force calls, of which the last 7,517 gained little or nothing.", "r²SCAN": {"lowest_site": {"film's_bonds_changed": {"broken": {"Si–O": 2}, "made": {"Si–Si": 1}}, "neighbours_Å": "O 2.09, O 2.09, O 2.49, N 2.52, O 2.69, N 2.77, N 3.09", "cell's_moment_μB": 0, "film's_strain_energy_eV": 7.88, "atoms_within_3.6_Å_of_the_guest_xyz": "O -0.94 1.86 0.11; O 1.22 1.11 1.28; O -0.23 -2.03 1.43; N -2.48 -0.07 0.43; O 1.13 -1.68 -1.77; N -1.50 -2.12 -0.96; Si -2.50 1.69 0.35; N -2.05 0.05 -2.31; Si -2.78 -0.90 -1.10; O 0.68 2.71 -1.55; Si 0.60 2.33 2.15; Si -1.48 -2.90 0.69; Si -0.28 -2.40 -2.33; O -0.91 1.93 2.72"}, "highest_top": {"distance_from_the_lowest_site_Å": 4.0, "film's_bonds_changed_since_then": {"broken": {"Si–N": 1, "Si–Si": 1}, "made": {"Si–O": 2, "Si–Si": 1}}, "neighbours_Å": "O 2.20, O 2.33, N 2.36, N 2.46, Si 2.55, N 2.66, N 2.70", "guest's_Bader_charge_e": 2.05, "cell's_moment_μB": 0, "highest_filled_level": {"over_the_film's_valence_edge_eV": 0.31, "share_on_the_guest": 0.08}, "lowest_empty_level": {"over_the_film's_valence_edge_eV": 2.93, "share_on_the_guest": 0.34}, "film's_strain_energy_eV": 6.5, "atoms_within_3.6_Å_of_the_guest_xyz": "O 2.02 -0.83 0.30; O -0.28 1.25 1.94; N -2.12 1.03 0.03; N -0.56 1.24 -2.05; Si 1.42 -1.89 -0.95; N 0.66 -1.17 -2.30; N -1.96 -1.18 -1.44; Si -1.29 2.22 1.00; Si -2.17 0.56 -1.75; Si -0.66 -2.41 -1.68; N -0.11 3.05 0.05; Si 0.86 0.40 -2.96; N -2.72 -1.48 1.23; N 2.20 1.04 -2.30; Si -3.25 0.10 0.98; Si -0.38 2.95 -1.65; Si -2.70 -2.31 -0.28"}, "hops": [{"top_eV": 3.54, "neighbours_at_the_top_Å": "O 2.26, O 2.40, O 2.53, O 2.56, N 2.80, N 2.89", "next_site_eV": 0.95, "neighbours_there_Å": "O 2.08, O 2.50, N 2.50, O 2.67, N 2.73, N 3.06", "guest_moves_Å": 0.1, "film's_largest_move_Å": 2.1}, {"top_eV": 2.74, "neighbours_at_the_top_Å": "O 2.26, O 2.30, O 2.30, O 2.93, N 2.98", "next_site_eV": 1.92, "neighbours_there_Å": "O 2.28, O 2.36, O 2.51, N 2.58, N 2.67, N 2.82, Si 2.96, N 3.06", "guest_moves_Å": 2.7, "film's_largest_move_Å": 0.7, "lesser_sites_passed": 1}, {"top_eV": 3.7, "neighbours_at_the_top_Å": "O 2.20, O 2.33, N 2.36, N 2.46, Si 2.55, N 2.66, N 2.70", "next_site_eV": 1.4, "neighbours_there_Å": "N 2.35, O 2.35, N 2.40, O 2.40, N 2.49, N 2.51, N 2.92, O 3.06, N 3.06", "guest_moves_Å": 3.5, "film's_largest_move_Å": 1.6, "lesser_sites_passed": 2}, {"top_eV": 3.26, "neighbours_at_the_top_Å": "N 2.15, N 2.23, O 2.30, N 2.35, N 2.56, N 2.60, N 3.20", "next_site_eV": 1.7, "neighbours_there_Å": "N 2.19, N 2.26, N 2.44, N 2.45, N 2.49, N 2.59, O 2.69, N 2.84, O 2.88", "guest_moves_Å": 3.0, "film's_largest_move_Å": 1.0}, {"top_eV": 3.44, "neighbours_at_the_top_Å": "O 2.06, O 2.20, N 2.20, N 2.33, N 2.52, N 3.17", "next_site_eV": 2.29, "neighbours_there_Å": "N 2.16, O 2.24, N 2.43, O 2.52, O 2.65, O 2.68, O 3.02", "guest_moves_Å": 4.0, "film's_largest_move_Å": 0.3, "lesser_sites_passed": 2}, {"top_eV": 3.67, "neighbours_at_the_top_Å": "O 2.18, O 2.28, O 2.60, O 2.71, N 3.00", "next_site_eV": 2.56, "neighbours_there_Å": "O 2.22, O 2.31, O 2.35, N 2.38, N 2.45, N 2.78", "guest_moves_Å": 3.1, "film's_largest_move_Å": 0.5}], "film's_bonds_changed_at_the_end": {"broken": {"Si–N": 1, "Si–Si": 1}, "made": {"Si–O": 2, "Si–Si": 1}}, "lasting_change_in_the_film_eV": 0.0}}, "cell 2": {"search": "10 paths that a learned potential proposed, 504 pulls (173 of them drawing together atoms of the film that had lost a bond) and 17 bands met 134 sites and 51 converged saddles, in 21,375 force calls, of which the last 7,616 gained little or nothing.", "r²SCAN": {"lowest_site": {"film's_bonds_changed": {"broken": {"Si–N": 1, "Si–O": 3}, "made": {"Si–N": 1, "Si–Si": 1}}, "neighbours_Å": "O 2.10, O 2.17, N 2.25, N 2.73, N 2.88, O 2.89, N 3.20", "cell's_moment_μB": 0, "film's_strain_energy_eV": 6.46, "atoms_within_3.6_Å_of_the_guest_xyz": "O -0.44 -1.47 1.44; O -0.34 -0.36 -2.11; N 1.72 -1.38 -0.46; N -1.42 2.32 -0.24; N 2.07 1.11 -1.68; O 1.74 2.20 0.68; Si 2.51 -0.61 -1.67; N -3.03 -0.02 -1.04; N -0.08 2.24 2.40; O 2.43 -0.94 2.04; Si 2.81 -1.87 0.75; Si 0.23 -1.40 -3.15; Si -2.99 1.65 -0.71; Si -1.25 2.98 1.37"}, "highest_top": {"distance_from_the_lowest_site_Å": 4.5, "film's_bonds_changed_since_then": {"broken": {"Si–N": 6, "Si–Si": 1}, "made": {"Si–N": 3, "Si–O": 3, "Si–Si": 1}}, "neighbours_Å": "N 2.13, N 2.24, N 2.52, O 2.74, O 2.82, N 2.84, O 2.90", "guest's_Bader_charge_e": 2.17, "cell's_moment_μB": 0, "lowest_empty_level": {"over_the_film's_valence_edge_eV": 3.06, "share_on_the_guest": 0.53}, "film's_strain_energy_eV": 8.82, "atoms_within_3.6_Å_of_the_guest_xyz": "N -0.49 -1.96 0.68; N -0.90 1.76 -1.05; N 1.66 1.89 -0.15; Si 0.09 2.73 -0.16; O -2.64 -0.69 0.19; Si 0.70 -1.99 1.80; O 0.77 -0.60 2.64; N -1.59 -0.45 -2.31; O -0.30 2.50 1.44; N 2.25 -1.63 1.13; O 2.54 0.12 -1.87; Si -1.21 1.37 -2.63; Si -2.52 -1.61 -1.19; Si -1.02 -3.25 -0.25; Si 2.74 1.82 1.16"}, "hops": [{"top_eV": 4.41, "neighbours_at_the_top_Å": "O 2.11, O 2.13, N 2.28, N 2.63, O 2.80, N 3.06", "next_site_eV": 3.11, "neighbours_there_Å": "O 2.07, O 2.08, N 2.48, O 2.48, N 2.72, N 3.16", "guest_moves_Å": 0.5, "film's_largest_move_Å": 1.7, "lesser_sites_passed": 1}, {"top_eV": 3.71, "neighbours_at_the_top_Å": "O 2.08, O 2.08, N 2.54, N 2.70, Si 3.00", "next_site_eV": 2.29, "neighbours_there_Å": "O 2.08, O 2.14, N 2.66, N 2.67, Si 2.79, N 2.81, N 2.90", "guest_moves_Å": 1.8, "film's_largest_move_Å": 1.1, "lesser_sites_passed": 1}, {"top_eV": 5.4, "top_is": "the highest point of a pull or a band, as no saddle converged", "neighbours_at_the_top_Å": "O 2.08, O 2.36, N 2.55, O 2.60, N 2.96, N 3.00", "next_site_eV": 3.35, "neighbours_there_Å": "N 2.32, O 2.35, O 2.44, N 2.60, O 2.84, O 2.90, N 3.20", "guest_moves_Å": 2.1, "film's_largest_move_Å": 1.2, "lesser_sites_passed": 2}, {"top_eV": 5.6, "neighbours_at_the_top_Å": "N 2.22, N 2.39, N 2.43, N 2.45, O 2.65, N 2.70, Si 2.83, N 2.87", "next_site_eV": 1.93, "neighbours_there_Å": "O 2.09, O 2.31, N 2.44, N 2.45, N 2.57", "guest_moves_Å": 1.6, "film's_largest_move_Å": 1.4, "lesser_sites_passed": 3}, {"top_eV": 5.84, "neighbours_at_the_top_Å": "N 2.13, N 2.24, N 2.52, O 2.74, O 2.82, N 2.84, O 2.90", "next_site_eV": 4.8, "neighbours_there_Å": "O 2.29, N 2.29, N 2.32, N 2.47, N 2.62, N 2.64, N 2.73", "guest_moves_Å": 5.7, "film's_largest_move_Å": 1.3, "lesser_sites_passed": 3}, {"top_eV": 5.76, "neighbours_at_the_top_Å": "O 2.22, N 2.25, N 2.44, N 2.44, N 2.51, N 2.53, N 2.88", "next_site_eV": 1.93, "neighbours_there_Å": "O 2.09, O 2.31, N 2.44, N 2.45, N 2.57", "guest_moves_Å": 5.5, "film's_largest_move_Å": 1.3, "lesser_sites_passed": 2}], "film's_bonds_changed_at_the_end": {"broken": {"Si–N": 3, "Si–Si": 1}, "made": {"Si–N": 2, "Si–O": 2}}, "lasting_change_in_the_film_eV": 1.84}}, "cell 3": {"search": "9 paths that a learned potential proposed, 920 pulls (407 of them drawing together atoms of the film that had lost a bond) and 17 bands met 271 sites and 97 converged saddles, in 32,185 force calls, of which the last 6,289 gained little or nothing.", "r²SCAN": {"lowest_site": {"film's_bonds_changed": {"broken": {"Si–N": 5, "Si–O": 2}, "made": {"Si–N": 4, "Si–O": 1, "Si–Si": 1}}, "neighbours_Å": "O 2.03, N 2.28, O 2.34, N 2.68, N 2.74, O 2.95, N 3.05", "guest's_Bader_charge_e": 2.21, "cell's_moment_μB": 0, "highest_filled_level": {"over_the_film's_valence_edge_eV": -1.46, "share_on_the_guest": 0.01}, "lowest_empty_level": {"over_the_film's_valence_edge_eV": 2.15, "share_on_the_guest": 0.28}, "film's_strain_energy_eV": 5.75, "atoms_within_3.6_Å_of_the_guest_xyz": "O -0.99 1.77 0.13; N 0.18 0.09 2.27; O -2.01 -1.13 0.39; N 1.32 -2.22 0.73; N 0.26 -1.85 -2.01; O 2.69 1.13 -0.42; N 0.00 1.89 -2.39; Si -0.67 2.80 -1.03; Si 1.68 0.80 2.47; Si 0.67 -2.99 -0.71; Si 2.51 -1.08 1.62; O 1.67 2.22 1.61; Si -3.07 -0.38 1.51; Si -2.28 -2.64 -0.32; Si -0.93 0.62 3.37; N -2.42 0.94 2.43; N 2.28 0.19 -2.75"}, "highest_top": {"distance_from_the_lowest_site_Å": 7.6, "film's_bonds_changed_since_then": {"broken": {"Si–N": 2}, "made": {"Si–N": 2, "Si–O": 1}}, "neighbours_Å": "O 2.07, N 2.26, N 2.26, N 2.28, Si 2.59, O 2.71, N 2.83", "guest's_Bader_charge_e": 2.14, "cell's_moment_μB": 0, "lowest_empty_level": {"over_the_film's_valence_edge_eV": 1.89, "share_on_the_guest": 0.31}, "film's_strain_energy_eV": 7.6, "atoms_within_3.6_Å_of_the_guest_xyz": "O 1.19 1.52 -0.75; N -1.44 -1.72 0.27; N 0.85 -1.51 -1.46; N -1.19 1.01 1.66; Si -2.27 -0.30 1.20; O -0.14 -0.83 2.57; Si 2.28 1.51 0.57; N 2.80 -0.17 0.38; Si -0.46 -2.76 -0.85; N -2.84 0.75 -0.03; Si 2.51 -1.52 -0.73; N 1.59 1.47 2.18; Si 0.08 0.91 2.98; N -0.86 1.78 -2.42; Si 0.77 1.90 -2.41; Si -2.16 2.19 0.77; Si 0.77 -0.95 -3.26"}, "hops": [{"top_eV": 2.97, "neighbours_at_the_top_Å": "O 2.19, O 2.32, N 2.36, O 2.36, N 2.42, N 2.94, N 3.08, N 3.15, N 3.19", "next_site_eV": 2.08, "neighbours_there_Å": "O 2.28, O 2.31, N 2.33, N 2.38, O 2.46, N 2.74, N 2.93, N 2.93, N 3.03", "guest_moves_Å": 1.9, "film's_largest_move_Å": 1.6, "lesser_sites_passed": 2}, {"top_eV": 3.14, "neighbours_at_the_top_Å": "N 2.31, O 2.36, N 2.36, O 2.36, O 2.44, N 2.88, N 2.99, N 3.07, N 3.10", "next_site_eV": 1.58, "neighbours_there_Å": "N 2.30, O 2.33, N 2.39, O 2.40, O 2.40, N 2.96, N 3.04, N 3.07", "guest_moves_Å": 0.3, "film's_largest_move_Å": 1.5}, {"top_eV": 3.34, "neighbours_at_the_top_Å": "N 2.08, O 2.12, N 2.16, O 2.69, N 2.95, N 3.07", "next_site_eV": 0.96, "neighbours_there_Å": "N 2.17, O 2.36, N 2.41, O 2.47, N 2.61, N 2.79, N 2.94", "guest_moves_Å": 4.2, "film's_largest_move_Å": 0.7, "lesser_sites_passed": 1}, {"top_eV": 2.93, "neighbours_at_the_top_Å": "N 2.29, O 2.46, N 2.57, N 2.60, N 2.74, N 2.83, N 3.00", "next_site_eV": 0.19, "neighbours_there_Å": "N 2.21, N 2.26, N 2.33, N 2.44, N 2.53", "guest_moves_Å": 3.2, "film's_largest_move_Å": 1.6, "lesser_sites_passed": 3}, {"top_eV": 5.03, "neighbours_at_the_top_Å": "O 2.07, N 2.26, N 2.26, N 2.28, Si 2.59, O 2.71, N 2.83", "next_site_eV": 2.99, "neighbours_there_Å": "O 2.12, O 2.28, O 2.34, N 2.37, N 2.40, N 2.67, N 2.68", "guest_moves_Å": 5.0, "film's_largest_move_Å": 0.8, "lesser_sites_passed": 1}, {"top_eV": 3.6, "neighbours_at_the_top_Å": "O 2.11, O 2.19, O 2.20, N 2.36, N 2.77, N 2.79, N 2.88, N 3.07", "next_site_eV": 3.01, "neighbours_there_Å": "O 2.14, O 2.27, O 2.36, N 2.44, N 2.45, N 2.86, N 3.05, O 3.13", "guest_moves_Å": 2.2, "film's_largest_move_Å": 0.6}], "film's_bonds_changed_at_the_end": {"broken": {"Si–N": 2, "Si–O": 1}, "made": {"Si–N": 2, "Si–O": 1}}, "lasting_change_in_the_film_eV": -1.5}}}, "doubts": ["Some of these results are doubtful; see the notes after them."], "notes_on_the_results": {"doubts": ["At the lowest site in cell 2, the guest binds to or undoes a flaw of the cell's own (O with 3 bonds, Si with 5 bonds), which may hold some of the charge, and may be rarer in a real film.", "In cell 2 the guest leaves the film damaged, so a lower way probably exists, which may be a collective one.", "At the lowest site in cell 3, the guest binds to or undoes a flaw of the cell's own (N with 2 bonds, N with 4 bonds), which may hold some of the charge, and may be rarer in a real film."]}, "run_times": ["further relaxations at one charge, in r²SCAN at the searches' cutoff, in our DFT code, 3 runs (111 atoms): 511 to 2,705 s each on 8 vCPUs (AMD EPYC, Intel Xeon).", "a stretch of the search for hops, in r²SCAN at the searches' cutoff, in our DFT code, 15 runs (111 atoms): 1,432 to 7,469 s each on 16 vCPUs (AMD EPYC, AMD EPYC 9755, Intel Xeon, Intel Xeon 6975P-C).", "searches for saddles and their ends with a learned potential, and not DFT, 6 runs (111 atoms): 389 to 515 s each on one shared H100.", "saddles from proposed paths, in r²SCAN at the searches' cutoff, in our DFT code, 3 runs (111 atoms): 6,209 to 9,033 s each on 8 vCPUs (AMD EPYC, Intel Xeon).", "bands that could complete a lower chain, in r²SCAN at the searches' cutoff, in our DFT code, 2 runs (111 atoms): 47 to 63 s each on one H100.", "single points in r²SCAN, with the search for lower states, in our DFT code, 11 runs (110 to 111 atoms): 90 to 825 s each on 8 vCPUs (AMD EPYC, AMD EPYC 9755, Intel Xeon).", "single points in r²SCAN, then r²SCAN+rVV10, then PBEsol, with the search for lower states, in our DFT code, 8 runs (111 atoms): 129 to 463 s each on 8 vCPUs (AMD EPYC, AMD EPYC 9755, Intel Xeon).", "single points in HSE06, then DD-PBE0, with the search for lower states, in our DFT code, 8 runs (111 atoms): 25 to 44 s each on one H100.", "relaxations of the film with the guest taken out, in r²SCAN at the searches' cutoff, in our DFT code, 3 runs (110 atoms): 208 to 356 s each on 4 vCPUs (AMD EPYC 9755)."]}